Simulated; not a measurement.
{"formula": "RbTlSn2Br6", "space_group": "C2/c", "property": "Mössbauer parameters", "of": {"nucleus": "119Sn"}, "method": {"name": "r²SCAN+rVV10", "program": "dft", "known_error": "In our tests its isomer shifts missed 27 measured ones by 0.12 mm/s on average, and its splittings were typically a quarter off, and too large for tin(II)."}, "notes": ["The parameters are for atoms at rest. Velocities are for the γ ray of 23.87 keV. The splitting has the sign of eQVzz, for the excited level's tabulated quadrupole moment Q of −132 mb (Stone, IAEA, INDC(NDS)-0833, 2021).", "The isomer shift is against CaSnO₃ or SnO₂, from the density at the nucleus by a straight line that is fitted to the measured shifts of 27 sites. How well it ranks similar crystals hasn't been tested.", "Spin–orbit coupling is left out, which can move the gradients at and beside Tl and Sn. In our tests it moved some heavy elements' by next to nothing, and Bi's in Bi₂Se₃ by over half.", "The remaining notes are on the crystal's structure and ground state.", "Without spin–orbit coupling, the gap in r²SCAN+rVV10 of a halide of Tl or Pb is typically about 10% too narrow.", "With spin–orbit coupling a gap in r²SCAN+rVV10 is usually too narrow, so it needn't be nearer the real one than the gap without."], "structure": {"cell": {"a": 15.31, "b": 10.046, "c": 12.041, "beta": 128.33}, "sites": [["Rb", "4e", 0, 0.1709, 0.25], ["Tl", "4e", 0, 0.682, 0.25], ["Sn", "8f", 0.1956, 0.4506, 0.6754], ["Br", "8f", 0.0858, 0.3168, 0.0779], ["Br", "8f", 0.1106, 0.0797, 0.6799], ["Br", "8f", 0.193, 0.4324, 0.4485]], "relaxed_in": "r²SCAN+rVV10", "starting_structure": "a calculated one from the Alexandria database"}, "values": {"sites": {"Sn": {"isomer_shift_mm_per_s": 3.51, "quadrupole_splitting_mm_per_s": 1.14, "Vzz_1e21_V_per_m2": -13.8, "asymmetry": 0.15, "Vzz_axis": "at 48° to its shortest bond (to Br)"}}}, "ground_state": {"method": "r²SCAN+rVV10", "program": "dft", "energy_above_hull_meV_per_atom": 52, "magnetic_order": "none"}, "notes_on_the_results": {"notes": ["By Löwdin's projections, Sn's valence shell holds 1.83 s and 1.60 p electrons, of which the p orbital along the axis of Vzz holds 0.65 electrons, and the two across it 0.47 each on average. These counts move charge from anions to cations, so they compare only between sites with like neighbours, and to about 0.03 electron. In our tests an imbalance of under 0.2 electron followed the gradient poorly. In a few test crystals an s electron was worth about +3.6 mm/s of shift, and a p electron −0.4."]}, "run_times": {"this_property": ["r²SCAN+rVV10 single point with electric field gradients (20 atoms, 63 k-points): 19 s on 16 vCPUs (Intel Xeon).", "r²SCAN+rVV10 single point (20 atoms, 63 k-points): 37 s on 16 vCPUs (Intel Xeon).", "Together these used 15 vCPU-minutes."]}}